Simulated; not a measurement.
{"formula": "BaFe(BO3)2", "space_group": "P-1", "property": "lattice thermal conductivity", "of": {"temperature_K": 600}, "method": {"name": "the phonons' Boltzmann equation with three-phonon, four-phonon and isotope scattering but none by spins, and wave-like tunnelling between branches, on forces from r²SCAN+U", "program": "The DFT code, phono3py 4.13 and FourPhonon 1.3, with our own scripts for the force constants", "known_error": "Our test against measurement left out runs that failed such a check."}, "notes": ["The crystal is taken as perfectly ordered, and any mixing of its elements on one kind of site, as in a solid solution, would usually lower the conductivity, and greatly if their masses differ widely.", "The forces are those of the antiferromagnetic state that was calculated, at 0 K. Heat that the spins carry is left out, and so is their scattering of phonons. That scattering would lower the lattice's part, above all where the spins are disordered. In our test at 300 K, MnF₂, MnO and MnTe, and NiO and Fe₂O₃ with a U, came out at 0.7 to 1.4 times their measured conductivities, but Cr₂O₃ at 3.4 times.", "An element's sites are numbered in the order in which the structure lists them.", "Wavevectors q are in the reciprocal axes of the conventional cell.", "The remaining notes are on the crystal's structure and ground state.", "In our tests on oxides, the gap in r²SCAN with a U missed measured ones by 0.5 eV on average, and was about as often too wide as too narrow.", "r²SCAN+U can choose the wrong magnetic order, or give one to a crystal that really has none."], "caution": "Some of these results are doubtful; see the notes after them.", "structure": {"cell": {"a": 4.835, "b": 4.971, "c": 6.354, "alpha": 91.69, "beta": 111.01, "gamma": 118.51}, "sites": [["Ba", "1a", 0, 0, 0], ["Fe", "1g", 0, 0.5, 0.5], ["B", "2i", 0.4562, 0.2353, 0.6834], ["O", "2i", 0.227, 0.3185, 0.6993], ["O", "2i", 0.2356, 0.5265, 0.3121], ["O", "2i", 0.3978, 0.9462, 0.7082]], "relaxed_in": "r²SCAN+U (U = 2.5 eV on Fe)", "starting_structure": "a calculated one from the Alexandria database"}, "values": {"conductivity_W_per_m_K": null}, "ground_state": {"method": "r²SCAN+U", "program": "dft", "energy_above_hull_meV_per_atom": 85, "magnetic_order": "antiferromagnetic", "kind_of_order_is_decided_in_this_method": false}, "notes_on_the_results": {"notes": ["The conductivity isn't settled, since the fitted force constants miss the cubic forces by 25.3%, where the limit is 25%. That is a failure of the fit, which in a magnet or a metal can come of the electrons changing their state as the atoms move.", "The solution itself came to 1.80 W/(m K), as a mean over directions. That and the figures below may be far off, and count as no values. The force constants were fitted to the forces in 70 randomly displaced supercells, with Born charges found by perturbation theory with PBEsol+U, on the crystal as relaxed in that, with a U of 3.5 eV on Fe.", "By direction, the solution came to 2.48 W/(m K) along a, 2.25 along b and 1.15 along c, and its principal values are 0.82, 2.08 and 2.50. The lowest lies 4° from the normal to a and b.", "The heat capacity is 2.94 MJ/(m³ K). In displacements as large as classical thermal motion's, the cubic forces are 23% of the harmonic ones. The strongest bonds set that figure, which says little of a loosely held atom. Over all the modes, most of which carry little heat, the phonons' widths are on average 6.5% of their frequencies. Four-phonon collisions make 26% of the scattering of those that carry the heat.", "Half of the heat is carried by phonons below 59 cm⁻¹, and nine tenths below 279, in a spectrum that reaches 1325 and whose widest gap runs from 734 to 903. Half is carried by free paths of over 4.7 nm, in modes that hold 1.1% of the heat capacity. Half is carried by phonons that are faster than 2.8 km/s, and half by those that live longer than 1.9 ps. These medians follow whichever modes still carry the heat, so more scattering can raise them. Those figures are of the mean over directions. In the worst one, half of the heat is carried by modes that hold 0.36% of the heat capacity, and the carriers' velocities have a median component that way of 1.7 km/s, and their lifetimes a median of 2.8 ps. In the best, those are 1.4%, 2.3 km/s and 1.2 ps.", "By frequency, in steps of 50 cm⁻¹ from zero, the shares of the heat are 36, 31, 10, 7, 5, 4, 2, 1 and 1%, with 4% above 450. By branch, counted from the lowest at each wavevector, the first 6 carry 17, 27, 20, 3, 6 and 4%, and the other 24 together 22%.", "These are the 8 modes with the largest shares of the heat on this mesh of 847 wavevectors, each with its number of equivalent wavevectors, its frequency, speed and lifetime, and their joint share: branch 2 at q = (0, 1/11, 0), ×2, 27 cm⁻¹, 4.1 km/s, 16 ps, 2.7%; branch 3 at q = (1/11, −1/11, 0), ×2, 51 cm⁻¹, 6.3 km/s, 6.5 ps, 2.6%; branch 3 at q = (0, 1/11, 0), ×2, 49 cm⁻¹, 6.4 km/s, 6.0 ps, 2.5%; branch 2 at q = (1/11, 0, −1/7), ×2, 28 cm⁻¹, 4.3 km/s, 11 ps, 2.3%; branch 3 at q = (1/11, 0, −1/7), ×2, 54 cm⁻¹, 5.8 km/s, 5.5 ps, 2.2%; branch 2 at q = (1/11, −1/11, 0), ×2, 29 cm⁻¹, 3.8 km/s, 15 ps, 2.2%; branch 3 at q = (0, 1/11, −1/7), ×2, 56 cm⁻¹, 5.7 km/s, 5.0 ps, 1.7%; branch 2 at q = (1/11, 0, 0), ×2, 32 cm⁻¹, 4.0 km/s, 10 ps, 1.7%. The modes nearest Γ also stand for the longer waves that the mesh misses, so their shares, and those of the lowest frequencies, depend on the mesh. The four-phonon rates are sampled at random, so the lifetime and share of a mode that is scattered mostly that way can be far off.", "It would be 28% higher without four-phonon scattering, 1% higher with one isotope of each element, and 1% lower by relaxation times, which treat every collision as resisting the flow. Tunnelling between modes gives 26% of it, or 0.47 W/(m K), which is left out of the shares of the heat above. Our own correction for the longest sound waves, which phono3py's mesh samples poorly, gives 10% of the conductivity. In grains of 100 nm, whose walls scatter every phonon, it is 1.63 W/(m K), or 91% as much. That includes 0.47 W/(m K) of tunnelling, which was calculated again with the walls' scattering added to the modes' widths. Of the heat in those grains, tunnelling aside, half is carried below 68 cm⁻¹ and nine tenths below 290, and the lowest three branches carry 60%. With tunnelling, the conductivity within such a grain is 2.27 W/(m K) along a, 2.03 along b and 1.04 along c. Tunnelling isn't calculated again for the mean values without four-phonon scattering and with one isotope of each element, but is held at 0.47 W/(m K).", "By the fitted force constants, the lowest optical mode at Γ is 100 cm⁻¹, moving the atoms mostly along a, with 53% of its kinetic energy on Ba, 30% on O (13% on O3) and 13% on Fe; and the lowest mode of the waves that double the cell, at q = (1/2, 0, 1/2), is 54 cm⁻¹, with 72% of its kinetic energy on Ba and 25% on O (12% on O1). A mode can be low because its atoms are heavy, so these shares needn't show which atom is held most loosely.", "At 600 K its phonons are strongly damped. Heat then also shifts their frequencies, which is left out, and can change the value by a third or more.", "A separate calculation of its harmonic spectrum, by frozen waves, found no imaginary mode at its own wavevectors.", "The remaining notes are on the crystal's structure and ground state.", "The crystal's relaxation began in space group R-3 with 10 atoms in the primitive cell, and didn't keep that symmetry.", "The magnetic order is undecided, since the states that were compared may fill their orbitals differently.", "Against the structure on which the magnetic orders were first compared, the lowest one's relaxation strains the crystal by up to 3.3% and shifts atoms by up to 0.12 Å."]}, "run_times": {"this_property": ["Drawing of randomly displaced supercells: 3 s on 4 vCPUs (AMD EPYC).", "r²SCAN+U single point, 74 runs (spin-polarised): from 34 s (60 atoms, 24 k-points) to 3.1 min (100 atoms, 36 k-points) on 16 vCPUs (AMD EPYC), summing to 1.8 h.", "PBEsol+U single point, 4 runs (20 atoms, spin-polarised): from 9 s (24 k-points, light settings) to 20 s (48 k-points) on 4 vCPUs (AMD EPYC), summing to 56 s.", "PBEsol+U single point, 2 runs (20 atoms, spin-polarised): 22 s (192 k-points) and 22 s (160 k-points) on 16 vCPUs (AMD EPYC).", "PBEsol+U search for the lowest filling of the orbitals, 2 runs (20 atoms, 18 k-points, spin-polarised, light settings): 11 to 13 s each on 4 vCPUs (AMD EPYC).", "PBEsol+U relaxation (20 atoms, 72 k-points, spin-polarised, 10 steps): 24 s on 16 vCPUs (AMD EPYC).", "PBEsol+U single point with band energies, 2 runs (20 atoms, 160 k-points, spin-polarised): 22 s (bands at 52 k-points) and 31 s (bands at 288 k-points) on 16 vCPUs (AMD EPYC).", "PBEsol+U DFPT permittivity and Born charges with their ground state (20 atoms, 160 k-points, further k-points of its own for the field's response, spin-polarised): 89 s on 16 vCPUs (AMD EPYC).", "phono3py and FourPhonon, phonon Boltzmann transport with three-phonon scattering and randomly sampled four-phonon processes, after a fit of force constants to given forces (10 atoms, 847 three-phonon q-points): 6.1 min on 16 vCPUs (AMD EPYC).", "Together these used 31 vCPU-hours."]}}